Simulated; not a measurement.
{"formula": "Sc5Ge3", "space_group": "P6_3/mcm", "property": "formation and cohesive energy", "units": {"formation energy": "eV per atom", "cohesive energy": "eV per atom"}, "notes": ["These energies are for 0 K, without zero-point motion, and without spin–orbit coupling unless their method names it.", "The starting structure is a calculated one from the Materials Project, with 16 atoms in the primitive cell.", "A method without structure_from relaxed the crystal itself. Its time sums all of its runs on this crystal, with any search of magnetic orders. A method with structure_from starts from that ground state, whose runs its time leaves out, and so does one with relaxed_again_from, which then relaxes the crystal by its own method. Runs on elements and free atoms, which many crystals share, are mostly left out too. Machines differ, so like runs' times can differ severalfold. K-points are counted before symmetry."], "calculated": {"learned potentials": [{"method": "MACE-MPA-0 (a learned potential that was trained on PBE), at its own relaxed structure and not DFT's", "program": "UPET 0.3.1; MACE 0.3.16; ASE 3.30", "values": {"formation energy": -0.848}, "vCPU_hours": 0.22, "longest_run": "The learned potentials MACE-MPA-0, PET-MAD, PET-OMat and PET-OMATPES, relaxation in each (36 atoms): 47 s on 4 vCPUs (Intel Xeon)", "time_is_shared_with": ["PET-MAD", "PET-OMATPES", "PET-OMat"]}, {"method": "PET-MAD (a learned potential that was trained on r²SCAN), at its own relaxed structure and not DFT's", "program": "UPET 0.3.1; MACE 0.3.16; ASE 3.30", "values": {"formation energy": -0.941}, "vCPU_hours": 0.22, "longest_run": "The learned potentials MACE-MPA-0, PET-MAD, PET-OMat and PET-OMATPES, relaxation in each (36 atoms): 47 s on 4 vCPUs (Intel Xeon)", "time_is_shared_with": ["PET-OMATPES", "PET-OMat", "MACE-MPA-0"]}, {"method": "PET-OMat (a learned potential that was trained on PBE), at its own relaxed structure and not DFT's", "program": "UPET 0.3.1; MACE 0.3.16; ASE 3.30", "values": {"formation energy": -0.844}, "vCPU_hours": 0.22, "longest_run": "The learned potentials MACE-MPA-0, PET-MAD, PET-OMat and PET-OMATPES, relaxation in each (36 atoms): 47 s on 4 vCPUs (Intel Xeon)", "time_is_shared_with": ["PET-MAD", "PET-OMATPES", "MACE-MPA-0"]}, {"method": "PET-OMATPES (a learned potential that was trained on r²SCAN), at its own relaxed structure and not DFT's", "program": "UPET 0.3.1; MACE 0.3.16; ASE 3.30", "values": {"formation energy": -0.919}, "vCPU_hours": 0.22, "longest_run": "The learned potentials MACE-MPA-0, PET-MAD, PET-OMat and PET-OMATPES, relaxation in each (36 atoms): 47 s on 4 vCPUs (Intel Xeon)", "time_is_shared_with": ["PET-MAD", "PET-OMat", "MACE-MPA-0"]}], "the local density approximation": [{"method": "LDA", "program": "our DFT code", "notes": ["Its PAW files were made for PBE, and in tests two programs' LDA formation energies typically differed by 0.01 eV per atom, and by 0.02 in oxides."], "values": {"formation energy": -0.925}, "vCPU_hours": 0.42, "longest_run": "Our DFT code, LDA single point (16 atoms, 150 k-points, spin-polarised, light settings): 48 s on 4 vCPUs (Intel Xeon)"}], "GGAs": [{"method": "AM05", "program": "VASP 6.6.1", "values": {"formation energy": -0.887}}, {"method": "BLYP", "program": "our DFT code", "values": {"formation energy": -0.775}, "vCPU_hours": 1.0, "longest_run": "Our DFT code, BLYP single point (16 atoms, 150 k-points, spin-polarised, light settings): 76 s on 4 vCPUs (Intel Xeon)"}, {"method": "PBE", "program": "VASP 6.6.1", "values": {"formation energy": -0.846}}, {"method": "PBE", "program": "our DFT code", "values": {"formation energy": -0.846}, "vCPU_hours": 0.94, "longest_run": "Our DFT code, PBE single point (16 atoms, 441 k-points): 75 s on 4 vCPUs (Intel Xeon)"}, {"method": "PBEsol", "program": "our DFT code", "values": {"formation energy": -0.904}, "vCPU_hours": 0.3, "longest_run": "Our DFT code, PBEsol single point (16 atoms, 150 k-points, spin-polarised, light settings): 49 s on 4 vCPUs (Intel Xeon)"}, {"method": "PBEsol", "program": "VASP 6.6.1", "values": {"formation energy": -0.904}}, {"method": "revPBE", "program": "our DFT code", "values": {"formation energy": -0.821}, "vCPU_hours": 0.99, "longest_run": "Our DFT code, revPBE single point (16 atoms, 150 k-points, spin-polarised, light settings): 71 s on 4 vCPUs (Intel Xeon)", "notes_on_the_results": {"notes": ["Its formation energy is from hcp Sc (space group P6_3/mmc, ferromagnetic in revPBE, unlike the real metal) and Ge (space group Fd-3m)."]}}, {"method": "RPBE", "program": "our DFT code", "notes": ["Its formation energy is from hcp Sc (space group P6_3/mmc, ferromagnetic in RPBE, unlike the real metal) and Ge (space group Fd-3m)."], "values": {"formation energy": -0.811}, "vCPU_hours": 0.95, "longest_run": "Our DFT code, RPBE single point (16 atoms, 150 k-points, spin-polarised, light settings): 74 s on 4 vCPUs (Intel Xeon)"}], "GGAs with dispersion forces": [{"method": "BEEF-vdW", "program": "VASP 6.6.1", "values": {"formation energy": -0.812}, "notes_on_the_results": {"notes": ["Its formation energy is from hcp Sc (space group P6_3/mmc, ferromagnetic in BEEF-vdW, unlike the real metal) and Ge (space group Fd-3m)."]}}, {"method": "optB86b-vdW", "program": "VASP 6.6.1", "values": {"formation energy": -0.895}}, {"method": "optB88-vdW", "program": "VASP 6.6.1", "values": {"formation energy": -0.875}}, {"method": "PBE+D3", "program": "our DFT code", "values": {"formation energy": -0.913}, "vCPU_hours": 0.98, "longest_run": "Our DFT code, PBE+D3 single point (16 atoms, 150 k-points, spin-polarised, light settings): 84 s on 4 vCPUs (Intel Xeon)"}, {"method": "rev-vdW-DF2", "program": "VASP 6.6.1", "values": {"formation energy": -0.883}}, {"method": "revPBE+D3", "program": "our DFT code", "values": {"formation energy": -0.95}, "vCPU_hours": 0.82, "longest_run": "Our DFT code, revPBE+D3 single point (16 atoms, 150 k-points, spin-polarised, light settings): 2.0 min on 4 vCPUs (Intel Xeon)"}, {"method": "rVV10", "program": "VASP 6.6.1", "values": {"formation energy": -0.788}}, {"method": "vdW-DF-cx", "program": "VASP 6.6.1", "values": {"formation energy": -0.916}}, {"method": "vdW-DF2", "program": "VASP 6.6.1", "values": {"formation energy": -0.708}}, {"method": "vdW-DF3-opt2", "program": "VASP 6.6.1", "values": {"formation energy": -0.888}}, {"method": "BEEF-vdW, with its ensemble's spread", "program": "VASP 6.6.1", "relaxed_again_from": "r²SCAN", "uncertainty_of_the_calculation": {"formation energy": 0.11}, "values": {"formation energy": -0.812}}], "meta-GGAs": [{"method": "LAK", "program": "VASP 6.6.1", "notes": ["Its formation energy is from hcp Sc (space group P6_3/mmc, ferromagnetic in LAK, unlike the real metal) and Ge (space group Fd-3m)."], "values": {"formation energy": -0.803}}, {"method": "MS2", "program": "VASP 6.6.1", "values": {"formation energy": -0.884}, "notes_on_the_results": {"notes": ["Its formation energy is from hcp Sc (space group P6_3/mmc, ferromagnetic in MS2, unlike the real metal) and Ge (space group Fd-3m)."]}}, {"method": "revTPSS", "program": "VASP 6.6.1", "notes": ["In our tests this functional took one or more elements, which it isn't run on, to energies that seem too low by over 0.1 eV per atom. A compound could do the same."], "values": {"formation energy": -0.951}}, {"method": "r²SCAN", "program": "our DFT code", "notes": ["Its formation energy is from hcp Sc (space group P6_3/mmc, ferromagnetic in r²SCAN, unlike the real metal; the moments lower it by about 40 meV per atom) and Ge (space group Fd-3m)."], "values": {"formation energy": -0.919, "cohesive energy": 4.89}, "vCPU_hours": 0.8, "H100_GPU_hours": 0.00094, "longest_run": "Our DFT code, r²SCAN single point (16 atoms, 150 k-points, spin-polarised, light settings): 61 s on 4 vCPUs (Intel Xeon 6975P-C)"}, {"method": "r²SCAN", "program": "VASP 6.6.1", "notes": ["Its formation energy is from hcp Sc (space group P6_3/mmc, ferromagnetic in r²SCAN, unlike the real metal; the moments lower it by about 40 meV per atom) and Ge (space group Fd-3m)."], "values": {"formation energy": -0.921, "cohesive energy": 4.89}}, {"method": "r²SCAN", "program": "ABINIT 10.8.3", "notes": ["Its formation energy is from hcp Sc (space group P6_3/mmc, ferromagnetic in r²SCAN, unlike the real metal; the moments lower it by about 40 meV per atom) and Ge (space group Fd-3m)."], "values": {"formation energy": -0.922}}, {"method": "r²SCAN+D3", "program": "our DFT code", "notes": ["Its formation energy is from hcp Sc (space group P6_3/mmc, ferromagnetic in r²SCAN+D3, unlike the real metal; the moments lower it by about 40 meV per atom) and Ge (space group Fd-3m)."], "values": {"formation energy": -0.952}, "vCPU_hours": 0.98, "longest_run": "Our DFT code, r²SCAN+D3 single point (16 atoms, 150 k-points, spin-polarised, light settings): 91 s on 4 vCPUs (Intel Xeon)"}, {"method": "r²SCAN+D4", "program": "our DFT code", "notes": ["Its formation energy is from hcp Sc (space group P6_3/mmc, ferromagnetic in r²SCAN+D4, unlike the real metal; the moments lower it by about 40 meV per atom) and Ge (space group Fd-3m)."], "values": {"formation energy": -0.935}, "vCPU_hours": 0.97, "longest_run": "Our DFT code, r²SCAN+D4 single point (16 atoms, 150 k-points, spin-polarised, light settings): 2.0 min on 4 vCPUs (Intel Xeon)"}, {"method": "r²SCAN+rVV10", "program": "our DFT code", "values": {"formation energy": -0.94, "cohesive energy": 5.1}, "vCPU_hours": 0.96, "longest_run": "Our DFT code, r²SCAN+rVV10 single point (16 atoms, 441 k-points): 62 s on 4 vCPUs (AMD EPYC 7R32)", "notes_on_the_results": {"notes": ["Its formation energy is from hcp Sc (space group P6_3/mmc, ferromagnetic in r²SCAN+rVV10, unlike the real metal; the moments lower it by about 40 meV per atom) and Ge (space group Fd-3m)."]}}, {"method": "SCAN", "program": "VASP 6.6.1", "notes": ["Its formation energy is from hcp Sc (space group P6_3/mmc, ferromagnetic in SCAN, unlike the real metal) and Ge (space group Fd-3m)."], "values": {"formation energy": -0.91}}], "hybrid functionals": [{"method": "B3LYP", "program": "our DFT code", "values": {"formation energy": -0.864}, "vCPU_hours": 4.4, "H100_GPU_hours": 0.00094, "longest_run": "Our DFT code, B3LYP relaxation (16 atoms, 80 k-points, 5 steps): 14 min on 16 vCPUs (Intel Xeon)", "notes_on_the_results": {"notes": ["Its formation energy is from hcp Sc (space group P6_3/mmc, ferromagnetic in the lowest state that our search found in B3LYP, unlike the real metal) and Ge (space group Fd-3m)."]}}, {"method": "HSE06", "program": "our DFT code", "notes": ["Its formation energy is from hcp Sc (space group P6_3/mmc, ferromagnetic in the lowest state that our search found in HSE06, unlike the real metal; the moments lower it by about 60 meV per atom) and Ge (space group Fd-3m)."], "values": {"formation energy": -0.916}, "vCPU_hours": 2.5, "H100_GPU_hours": 0.00094, "longest_run": "Our DFT code, HSE06 relaxation (16 atoms, 80 k-points, 4 steps): 6.3 min on 16 vCPUs (Intel Xeon)"}, {"method": "HSE06", "program": "VASP 6.6.1", "notes": ["Its formation energy is from hcp Sc (space group P6_3/mmc, ferromagnetic in the lowest state that our search found in HSE06, unlike the real metal; the moments lower it by about 60 meV per atom) and Ge (space group Fd-3m)."], "values": {"formation energy": -0.913}}, {"method": "HSE06+D3", "program": "our DFT code", "values": {"formation energy": -1.014}, "vCPU_hours": 3.7, "longest_run": "Our DFT code, HSE06+D3 relaxation (16 atoms, 80 k-points, 6 steps): 10 min on 16 vCPUs (Intel Xeon)", "notes_on_the_results": {"notes": ["Its formation energy is from hcp Sc (space group P6_3/mmc, ferromagnetic in the lowest state that our search found in HSE06+D3, unlike the real metal; the moments lower it by about 60 meV per atom) and Ge (space group Fd-3m)."]}}, {"method": "HSEsol", "program": "our DFT code", "values": {"formation energy": -0.959}, "vCPU_hours": 5.3, "H100_GPU_hours": 0.00094, "longest_run": "Our DFT code, HSEsol relaxation (16 atoms, 80 k-points, 6 steps): 17 min on 16 vCPUs (Intel Xeon)", "notes_on_the_results": {"notes": ["Its formation energy is from hcp Sc (space group P6_3/mmc, ferromagnetic in the lowest state that our search found in HSEsol, unlike the real metal) and Ge (space group Fd-3m)."]}}, {"method": "PBE0", "program": "our DFT code", "values": {"formation energy": -0.915}, "vCPU_hours": 2.8, "H100_GPU_hours": 0.00094, "longest_run": "Our DFT code, PBE0 relaxation (16 atoms, 80 k-points, 4 steps): 7.3 min on 16 vCPUs (Intel Xeon)", "notes_on_the_results": {"notes": ["Its formation energy is from hcp Sc (space group P6_3/mmc, ferromagnetic in the lowest state that our search found in PBE0, unlike the real metal) and Ge (space group Fd-3m)."]}}, {"method": "r²SCAN0", "program": "our DFT code", "values": {"formation energy": -0.942}, "vCPU_hours": 4.2, "H100_GPU_hours": 0.00094, "longest_run": "Our DFT code, r²SCAN0 relaxation (16 atoms, 80 k-points, 4 steps): 13 min on 16 vCPUs (Intel Xeon)", "notes_on_the_results": {"notes": ["Its formation energy is from hcp Sc (space group P6_3/mmc, ferromagnetic in the lowest state that our search found in r²SCAN0, unlike the real metal) and Ge (space group Fd-3m)."]}}, {"method": "r²SCANh", "program": "our DFT code", "values": {"formation energy": -0.931}, "vCPU_hours": 2.0, "H100_GPU_hours": 0.00094, "longest_run": "Our DFT code, r²SCANh relaxation (16 atoms, 80 k-points, 4 steps): 4.5 min on 16 vCPUs (AMD EPYC)", "notes_on_the_results": {"notes": ["Its formation energy is from hcp Sc (space group P6_3/mmc, ferromagnetic in the lowest state that our search found in r²SCANh, unlike the real metal; the moments lower it by about 75 meV per atom) and Ge (space group Fd-3m)."]}}], "the RPA": [{"method": "RPA", "program": "VASP 6.6.1", "structure_from": "r²SCAN", "uncertainty_of_the_calculation": {"formation energy": 0.04, "cohesive energy": 0.17}, "notes": ["The RPA's orbitals, r²SCAN's and not PBEsol's, were chosen here partly because they matched measured energies and volumes slightly better, in tests that may have included this crystal."], "values": {"formation energy": -0.89, "cohesive energy": 4.8}}]}, "without_a_value": [{"methods": ["r²SCAN-L in VASP"], "why": "Our set-up doesn't run it."}, {"methods": ["OFR2 in VASP"], "why": "Our set-up doesn't run it."}, {"methods": ["AFQMC on cohesion, on r²SCAN in our DFT code"], "why": "Our set-up doesn't run it: As it's set up here, AFQMC walks closed shells at one k-point, so it takes only an insulator without moments, and this crystal isn't one."}, {"methods": ["diffusion Monte Carlo on cohesion, on r²SCAN in our DFT code"], "why": "Our set-up doesn't run it: As it's set up here, diffusion Monte Carlo takes only an insulator without moments, and this crystal isn't one."}]}